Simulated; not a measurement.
{"formula": "TiNbC2", "space_group": "P4/mmm", "property": "electron–phonon coupling and superconductivity", "method": {"name": "Harmonic phonons and their coupling to the electrons by linear response in r²SCAN, without spin–orbit coupling, and then the isotropic Eliashberg equations, with an assumed μ* of 0.13, the conventional value (arXiv:cond-mat/9604124), which we take at the phonons' root mean square energy", "program": "dft", "known_error": "In our tests on 39 superconductors it gave 0.3 to 5.5 times the measured transition temperature, and typically 1.3 times, on 20 its λ was typically 1.5 times the value inferred from experiment, and a few metals that hardly superconduct, or don't, got transitions of up to 12 K."}, "notes": ["The mesh of phonons stands for a supercell 12 Å wide. The electrons' smearing of 0.4 eV, with which the phonons were calculated, can hide a weak charge-density wave. For the sums over the Fermi surface, the phonons and their coupling were interpolated onto a much denser mesh.", "Our own script gets the gap at 0 K, which is Δ and not 2Δ, from the isotropic transition by Mitrović's fit, the coherence length from that gap, and the penetration depth from λ and the plasma energy, as means over directions for a crystal without defects."], "caution": "Some of these results are doubtful; see the notes after them.", "values": {"electron_phonon_coupling_lambda": 0.57, "lambda_by_the_element_that_moves": {"Ti": 0.16, "Nb": 0.22, "C": 0.19}, "three_lowest_branches_share_of_lambda_percent": 42, "most_strongly_coupled_share_of_the_zone_that_gives_half_of_lambda_percent": 40, "superconducting_temperature_K": 4.8, "superconducting_temperature_at_other_mu_star_K": {"0.10": 7.4, "0.16": 2.9}, "superconducting_temperature_anisotropic_K": 5.5, "superconducting_temperature_by_mcmillans_formula_K": 5.6, "superconducting_temperature_by_allen_and_dynes_formula_K": 5.7, "superconducting_gap_meV": 0.74, "gap_spread_percent": 69, "london_penetration_depth_nm": 41, "coherence_length_nm": 130, "sommerfeld_coefficient_with_phonon_enhancement_mJ_per_K2_per_mol_of_formula_units": 4.4, "states_of_both_spins_at_fermi_level_per_eV_per_atom": 0.3, "plasma_energy_eV": 6.1, "root_mean_square_fermi_speed_1e6_m_per_s": 0.71, "coupling_weighted_logarithmic_mean_phonon_energy_meV": 36, "coupling_weighted_root_mean_square_phonon_energy_meV": 48, "lambda_times_mean_square_phonon_energy_meV2": 1300, "phonon_energy_below_which_half_of_lambda_lies_meV": 33, "highest_phonon_energy_meV": 94}, "structure": {"cell": {"a": 3.123, "c": 4.401}, "sites": [["Ti", "1a", 0, 0, 0], ["Nb", "1d", 0.5, 0.5, 0.5], ["C", "1b", 0, 0, 0.5], ["C", "1c", 0.5, 0.5, 0]], "relaxed_in": "r²SCAN", "starting_structure": "a calculated one from the Open Quantum Materials Database"}, "ground_state": {"method": "r²SCAN", "program": "dft", "energy_above_hull_meV_per_atom": 7, "magnetic_order": "none"}, "notes_on_the_results": {"notes": ["The anisotropic transition temperature is from equations that let the gap vary over the Fermi surface, and follow the density of states away from the Fermi level. At a quarter of that temperature, the middle 90% of the states at the Fermi level have gaps of 0.49 to 1.03 meV, a spread of 69% of their mean.", "With an eighth of the points on the mesh for the Fermi surface, λ comes out 1% lower, and the transition 0.2 K lower. The full mesh's density of states is within 3% of the converged one. The phonons' own mesh wasn't refined.", "The remaining notes are on the crystal's structure and ground state.", "The crystal lies 7 meV per atom above another structure of this formula, one from our own calculations in space group I4_1/amd."]}, "run_times": {"this_property": ["r²SCAN single point (4 atoms, 192 k-points): 5 s on 4 vCPUs (AMD EPYC).", "r²SCAN relaxation (4 atoms, 864 k-points, 5 steps): 10 s on 4 vCPUs (AMD EPYC).", "r²SCAN relaxation (4 atoms, 4,840 k-points, 4 steps): 9 s on 16 vCPUs (AMD EPYC).", "r²SCAN DFPT electron–phonon coupling with its ground state, Boltzmann resistivity and Eliashberg equations (4 atoms, 864 k-points, 32-point q-mesh, 16,384-point fine k- and q-mesh): 6.0 min on 16 vCPUs (AMD EPYC).", "Together these used 99 vCPU-minutes."]}}